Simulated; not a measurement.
{"fragment": "MoCl4", "formula": "MoCl4", "covered_by": "NH*, 12 in the cell, or 10.7 a nm²", "face": "Mo(110)", "about": "Part of a network of reactions for the thermal atomic layer deposition of Mo on itself. The slab was cut from the crystal at rev-vdW-DF2's lattice (a = 3.149 Å), and is 6.7 Å thick, with its lowest 50% of atoms held. In rev-vdW-DF2's tests of this slab with Cl, CO and an adatom, a finer k-mesh than the energies' moved an energy of adsorption by up to 0.03 eV (1.5%), a wider cell (where the site was the same) by 0.02 eV (0.8%), and more held layers by 0.02 eV (0.9%), where the percentages are of those energies' mean size. ", "method": "Plane-wave PAW DFT in our DFT code. rev-vdW-DF2 made the structures and vibrations, from starts that learned potentials proposed, and r²SCAN+rVV10, optB88-vdW and RPBE are single points on those structures. optB88-vdW is close kin to rev-vdW-DF2, so their agreement shows little. RPBE has no dispersion, so it binds large fragments too weakly, to the slab and to each other. A star marks what is adsorbed. Energies are electronic, with no zero-point energy unless they say so. PET-MAD ran with D3 dispersion. The slab is Mo64, with its lowest 32 atoms held, in a cell of 1.12 nm² by 25 Å, with a dipole correction. Its k-mesh is 2×2 shifted for structures and 3×3 for energies, which are extrapolated from a Gaussian smearing of 0.2 eV. Each energy had a search for lower electronic states. rev-vdW-DF2's also tested for a magnet, and the other methods have spin only where it found one. In a bond or a structure the slab's atoms are marked (s) and the layer's (l), and z is from the slab's highest atom under the layer alone. Atoms count as bonded within 1.22 times the sum of their covalent radii plus 0.1 Å, and hollows of different stacking aren't told apart. Wavenumbers are with the slab held still, so by the reduced mass the stretch of a bond to one of its atoms is too low, by up to about half where that atom is much the lighter. The layer is held still too, so the stretch of a heavy atom's bond to one of its light atoms can be several times too low. The layer's copies are spectators, and whatever the equation names is added to them. Every structure has that same count, which stay whole on the slab but are arranged anew, and its energy is taken against the layer alone, as its own search arranged it, which needn't be the lowest way. What is added can squeeze the spectators into the rest of a small cell, which can cost more than on a wide face at this coverage. Only a metal atom that is added, bare or in a complex, may bond to spectators, and not if one of its ligands is their like. Any other bond to one counts as another species, and so as another step. Whether such a layer would form, or last at a process's temperature, isn't tested here.", "the_layer_alone_in_rev-vdW-DF2": {"copies_by_their_bonds": {"N to 3 Mo": 8, "N to 4 Mo": 4}}, "known_errors": ["Against 9 binding energies of H, O and small molecules on Ru, Rh and Ir, derived from measurements, the mean absolute error was 0.33 eV (29% of the mean size) in rev-vdW-DF2, 0.49 (43%) in r²SCAN+rVV10, 0.33 (29%) in optB88-vdW and 0.29 (25%) in RPBE. In rev-vdW-DF2, all of them were too strong. RPBE's error is mostly that of NH₃ and two alkanes, which it binds too weakly or not at all. In rev-vdW-DF2, 7 differences between them of over 0.2 eV (0.61 on average) were 25% off, and 100% had the right sign. So rev-vdW-DF2 missed our pass mark (0.2 eV and 25%, with differences under 50% off and 85% right in sign). Trends between faces are barely tested. No measured case had a halogen, a precursor or a large ligand, or was on Mo or a compound.", "In all 26 whole reactions that were checked against tabulated enthalpies (of metal halides, carbonyls and RuO₄), all four methods put the way from the gaseous precursor to the film too far uphill, by a mean 1.6 to 1.9 eV a molecule (47% to 57% of the mean size). Their spread doesn't show this error, and how it's shared among the steps is unknown.", "That check is of clean faces. Among spectators only two values were checked, water's binding among O on Ru and CO's barrier to burning among O on Rh (with 0.44 of a layer, against the measured 0.5), and the mean absolute error was 0.18 eV (20% of the mean size) in rev-vdW-DF2, 0.33 (37%) in r²SCAN+rVV10, 0.18 (21%) in optB88-vdW and 0.27 (30%) in RPBE. These are too few for a pass.", "A lower arrangement may exist. A fragment that is no step's reactant has seldom had such a start.", "Of 161 random states and tops on covered faces, a search twice as long from another seed found one lower by over 0.1 eV for 29 (18%), by 1.12 eV at most, and only a higher one for 25. It found one for 1 of the 2 that had none.", "In 14 random cases with no spin in the narrower cells, VASP's r²SCAN+rVV10 gave the saddles' heights over their two ends within 0.008 eV of this program's on average (1.0% of their mean size), and 0.04 eV at worst."], "search": "The learned potential PET-MAD relaxed 56 starts, and then 32 changes to the lowest. The starts brought the free molecule down onto the layer or into a hole in it, or took its poses from the clean face, so a lower form may lie behind a barrier. Some were set aside, as two spectators came within bonding distance (16 starts); it broke up (2 starts). Another learned potential relaxed the lowest again. DFT relaxed 5 of the proposed structures. The given state is from one that was taken from the path of a step.", "reaction": "MoCl4(g) → MoCl4*", "its_energy_eV": {"covered": {"rev-vdW-DF2": -3.13, "r²SCAN+rVV10": -3.08, "optB88-vdW": -3.06, "RPBE": -0.79, "range": "2.34 eV, 93% of their mean size (0.07 eV without RPBE)", "signs": "agree"}, "clean": {"rev-vdW-DF2": -5.74, "r²SCAN+rVV10": -5.91, "optB88-vdW": -5.64, "RPBE": -3.59}}, "rise_from_the_clean_face_eV": {"rev-vdW-DF2": 2.62, "r²SCAN+rVV10": 2.83, "optB88-vdW": 2.59, "RPBE": 2.81, "range": "0.24 eV, 9% of their mean size (0.24 eV without RPBE)", "signs": "agree"}, "entrance": "PET-MAD pressed the molecule through the layer onto the slab and lifted it off in several ways, and DFT relaxed only the highest point of the lowest one or two, with the height of its centre held and springs that keep its bonds from stretching far, which can raise it. A point whose layer then moved by over 0.8 Å is passed over, so the easiest way in may be lower. It lay 4.6 Å from the slab, and at -0.70 eV against the free molecule in rev-vdW-DF2. So no clear barrier over the gas was seen, but the potential may hide one further in.", "in_rev-vdW-DF2": {"bonded": "Mo to 3 Mo; Cl to 1 Mo (×2); Mo to a spectator's N", "bonded_on_the_clean_face": "Mo to 4 Mo; Cl to 1 Mo (×2); Cl to 3 Mo (×2)", "bonds_to_the_slab_Å": {"Mo1–Mo(s)": [2.64, 2.9, 2.92], "Cl2–Mo(s)": [2.62], "Cl4–Mo(s)": [2.52]}, "own_bonds_Å": {"Mo1–Cl2": 2.45, "Mo1–Cl3": 2.44, "Mo1–Cl4": 2.66, "Mo1–Cl5": 2.43}, "bader_charge_e": -1.04, "bader_charges_e": {"Mo1": 1.22, "Cl2": -0.56, "Cl3": -0.58, "Cl4": -0.55, "Cl5": -0.58}, "work_function_eV": {"the_layer_alone": 2.9, "with_it": 4.93}, "wavenumbers_cm-1": "51 87 99 134 138 142 152 156 173 198 212 243 248 280 286", "to_the_nearest_spectators_Å": ["Mo1–N(l) 2.18", "Cl5–H(l) 2.28", "Cl5–H(l) 2.41"], "structure_Å": "Mo1 0.00 0.00 2.23; Cl2 1.21 -2.10 2.53; Cl3 -1.57 0.21 4.09; Cl4 -0.40 2.63 2.38; Cl5 1.79 0.72 3.70; Mo(s) -0.70 -1.71 -0.03; Mo(s) -1.60 0.87 -0.02; Mo(s) 1.17 0.72 -0.02; Mo(s) 2.08 -1.90 0.06; Mo(s) 0.25 3.26 0.03; N(l) -1.86 -0.69 1.33; H(l) 3.02 -0.12 1.97; H(l) 2.10 2.33 1.94"}, "doubts": ["Some of these results are doubtful; see the notes after them."], "notes_on_the_results": {"doubts": ["In rev-vdW-DF2 1 of 5 starts of MoCl4* didn't stay as they were. The lowest of those became MoCl3* + Cl*, 0.45 eV below the given state, which may be short-lived.", "In rev-vdW-DF2 4 of 5 starts of MoCl4* on the clean face didn't stay as they were. The lowest of those became MoCl2* + 2 Cl*, 0.98 eV below the given state, which may be short-lived.", "On PET-MAD 63 of 64 starts of MoCl4* on the clean face broke up, so it may split as it lands. Its state is only the lowest that stayed whole."]}, "run_times": ["a search for a fragment's layers with the learned potential PET-MAD (100 atoms): 1,037 s on 16 vCPUs (AMD EPYC).", "anneals by molecular dynamics, and relaxations with a learned potential, and not DFT (88 atoms): 86 s on one shared H100.", "relaxations with a learned potential, and not DFT, 2 runs (88 to 93 atoms): 1 to 2 s each on one shared H100.", "rev-vdW-DF2 relaxation of a slab in our DFT code, 9 runs (88 to 93 atoms): 40 to 765 s each on 16 vCPUs (AMD EPYC, Intel Xeon).", "rev-vdW-DF2 single point on a slab in our DFT code, with a search for lower electronic states, 7 runs (88 to 93 atoms): 22 to 1,181 s each on 16 vCPUs (AMD EPYC, Intel Xeon).", "a search for a fragment's poses with the learned potential PET-MAD (69 atoms): 373 s on 16 vCPUs (AMD EPYC).", "a search for a fragment's poses among spectators with the learned potential PET-MAD (93 atoms): 808 s on 16 vCPUs (Intel Xeon).", "r²SCAN+rVV10 single point on a slab in our DFT code, with a search for lower electronic states, 4 runs (88 to 93 atoms): 134 to 1,365 s each on 16 vCPUs (AMD EPYC, Intel Xeon).", "optB88-vdW single point on a slab in our DFT code, with a search for lower electronic states, 4 runs (88 to 93 atoms): 40 to 322 s each on 16 vCPUs (AMD EPYC).", "RPBE single point on a slab in our DFT code, with a search for lower electronic states, 4 runs (88 to 93 atoms): 44 to 288 s each on 16 vCPUs (AMD EPYC).", "rev-vdW-DF2 force constants of an adsorbate by finite differences in our DFT code (93 atoms): 477 s on 16 vCPUs (AMD EPYC).", "rev-vdW-DF2 relaxation with a molecule's height held in our DFT code, with the learned potential PET-MAD choosing the steps, 2 runs (93 atoms): 395 to 1,142 s each on 16 vCPUs (Intel Xeon)."]}